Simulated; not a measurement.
{"formula": "TlSbP2S6", "space_group": "P2_1", "property": "point defect", "of": {"defect": "F on S's site", "site": ["S", "2a", 0.0897, 0.6964, 0.2291]}, "method": {"name": "HSE06 supercell at one k-point, with the atoms held where r²SCAN+rVV10 left them after a search in PBEsol, and corrected for its size", "program": "VASP 6.6.1, with our DFT code for the band gap and the permittivities, and pydefect 0.10.1 for the correction"}, "notes": ["Only the nearest neighbours are listed, so longer bonds may be left out.", "In such a compound of Tl, HSE06's gap may be too wide as well as too narrow, and the levels' depths err with it.", "The remaining notes are on the crystal's structure and ground state.", "The gap in r²SCAN+rVV10 is typically 20 to 30% too narrow, by our tests."], "values": {"host_band_gap_eV": 2.63, "stable_charges": [1, -1], "transition_levels": [{"charges": "+1/-1", "above_valence_band_eV": 1.71, "below_conduction_band_eV": 0.92}]}, "structure": {"cell": {"a": 6.592, "b": 7.667, "c": 9.597, "beta": 91.13}, "sites": [["Tl", "2a", 0.1898, 0, 0.006], ["Sb", "2a", 0.3159, 0.7119, 0.4834], ["P", "2a", 0.1939, 0.2917, 0.3259], ["P", "2a", 0.3002, 0.5106, 0.1916], ["S", "2a", 0.0707, 0.7062, 0.7529], ["S", "2a", 0.0897, 0.6964, 0.2291], ["S", "2a", 0.1683, 0.4069, 0.5206], ["S", "2a", 0.3309, 0.4247, 0.0003], ["S", "2a", 0.4123, 0.1014, 0.3245], ["S", "2a", 0.441, 0.0863, 0.6991]], "relaxed_in": "r²SCAN+rVV10", "starting_structure": "a calculated one from the Materials Project"}, "ground_state": {"method": "r²SCAN+rVV10", "program": "our DFT code", "energy_above_hull_meV_per_atom": 0, "magnetic_order": "none"}, "notes_on_the_results": {"notes": ["Charges from +3 to −1 were calculated, in a supercell of 60 atoms whose images lie 10.1 Å apart. There, at one mean-value k-point, away from Γ, VASP relaxed 20 defect structures with PBEsol, and then, with r²SCAN+rVV10, the best at each charge that the defect held. A relaxation stops, often at its first step in the second functional, once it is predicted to gain under 4 meV more in the first or 8 meV in the second, and that gain is counted. One that runs out of steps may have up to 50 meV left. The size correction (after Kumagai and Oba) uses a static permittivity of 13 to 24 by axis. Of three sites it is on the one that is lowest at a charge of +1, by 0.04 and 0.29 eV in PBEsol. Its other charges were started only there, and on another site its levels may differ. Of the six sites that S has, only three were calculated.", "VASP then ran HSE06 on four of the defect's structures and on the perfect cell, with the atoms held. Those are the states that were stable in r²SCAN or might become so, and the hybrid hasn't tested any other charge. The valence-band top is the perfect cell's highest level, moved by r²SCAN's step from its k-point to the true top, and the gap of 2.6 eV is HSE06's by our DFT code. These values leave out spin–orbit coupling, which narrows the ground state's gap by 0.06 eV.", "As the Fermi level rises through the gap, the defect's charge goes from +1 to −1. (+1/−1) lies 1.71 eV above the valence-band top and 0.92 eV below the conduction-band bottom. It takes more than one electron at once (negative U), and there the charge 0 lies 0.36 eV higher.", "Counting from the valence-band top, the study from r²SCAN+rVV10's energies, in the same gap, has (+1/−1) at 1.60 eV.", "At a charge of +1, it has 1 P at 1.62 Å, where S had 1 P at 2.03 Å, and lies 0.4 Å off the site. At a charge of −1, it has 1 Sb at 2.01 Å, where S had 1 P at 2.03 Å (of which 1 P is now 2.78 Å away), and lies 0.9 Å off the site."], "on_the_method": {"known_error": "Twenty donors' levels were 0.13 eV from measured ones on average, but the eight deeper than 0.1 eV were 0.3 off and the worst 1.2."}}, "run_times": {"this_property": ["Our DFT code, r²SCAN single point (20 atoms, 24 k-points): 18 s on 4 vCPUs (AMD EPYC).", "Our DFT code, r²SCAN single point (20 atoms, 80 k-points): 13 s on 16 vCPUs (AMD EPYC).", "Our DFT code, r²SCAN single point with band energies, 3 runs (20 atoms, 24 k-points): from 12 s (bands at 20 k-points) to 23 s (bands at 74 k-points) on 16 vCPUs (AMD EPYC), summing to 51 s.", "Our DFT code, HSE06 single point with band energies (20 atoms, 24 k-points, bands at 3 k-points): 1.8 min on 32 vCPUs (Intel Xeon).", "Our DFT code, r²SCAN single point with band energies (20 atoms, 36 k-points, bands at 4 k-points): 36 s on 4 vCPUs (Intel Xeon).", "Our DFT code, r²SCAN DFPT Γ-point phonons, permittivity and Born charges with their ground state (20 atoms, 36 k-points, further k-points of its own for the field's response): 67 s on 16 vCPUs (AMD EPYC).", "pydefect, finite-size charge corrections, 43 runs: 1 to 3 s each on 4 vCPUs (AMD EPYC), summing to 89 s.", "Its runs, timed or not, include those on the perfect crystal, and the semilocal search for the defect's structures."]}}